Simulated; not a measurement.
{"film": "amorphous In–Ga–Zn oxide (In:Ga:Zn = 1:1:4)", "defect": "two H in an oxygen vacancy", "method": "Plane-wave PAW DFT in VASP 6.6.1, with the potentials In_d, Ga_d_GW, Zn, O and H, at 450 eV, in a periodic amorphous cell of about 72 metal atoms, made self-consistent at the one k-point (¼, ¼, ¼). Each run begins with a rough one in PBEsol, which in a charged cell gives a BRMIX warning, as it starts from neutral atoms. Every run is a single point at a structure that r²SCAN relaxed in our DFT code, in a cell that a learned potential had quenched. A defect's structure is a minimum from a search about one site. It needn't be the lowest there, nor its charge the stable one. The cell has one defect for about 100 O, and a uniform background cancels any charge. Its O are matched to the perfect film's by the least movement, which also names any vacant site, and a distance from the defect is from the nearest of that site and its H. r²SCAN and LAK are meta-GGAs, and HSE06 is a screened hybrid. A quadrupole coupling, as NMR sees it, is C_Q = eQV_zz/h, where V_zz is the largest principal value in size of the electric field gradient at the nucleus, with the atoms at rest and no spin. η is that tensor's asymmetry, from 0 to 1, and near 1 the sign of C_Q means little. Q is 2.85783 for ²H, −25.58 for ¹⁷O, 772 for ¹¹⁵In, 107 for ⁷¹Ga and 122 for ⁶⁷Zn, in mb (Pyykkö, Mol. Phys. 116, 1328, 2018), the last good to 8%. The cores are frozen, so their polarisation is left out. The atoms described are any H, any hydroxyl's O, the nearest metal to any H on metal and, where electrons are trapped, the nearby metal or pair of metals whose spheres gain most s electrons in r²SCAN. Beside an H, those must also match the metals that hold the electrons in our DFT code. If that leaves no O or no metal, the most changed one is added, which is that within 4 Å whose 1s level the defect moves most, up or down. In, Ga and Zn count as bonded to O within 2.65, 2.35 and 2.5 Å, and to H within 2.45, 2.2 and 2.25, and H to O within 1.3.", "film's_making": "The film is modelled by 6 cubic, periodic and stoichiometric cells of 156 atoms, with no surface and no hydrogen of their own. A learned potential cooled each from a melt, at 10 K/ps from 1,900 to 700 K, at no pressure. 2 more of this film's cells were dropped for beginning to crystallise. r²SCAN relaxed the cells to zero pressure, though a cube keeps a shear stress of about 1 GPa, and aged them: it put a vacancy (neutral, and +2) or a proton at each O, or a hydride beside each metal atom, relaxed, undid that and relaxed again, and kept any form that was over 0.04 eV lower with no O–O or metal–metal bond. A wider search can still find lower ones. A sputtered or ALD film isn't made so, and its structure may differ.", "known_errors": "Against PySCF's r²SCAN with all electrons in 11 small molecules, the gradients at In, Ga and Zn were on average 10 to 12% too small with the usual potentials, and 2 to 4% with semicore ones, which free the next s and p shells. With either they were about 4% too small at O, and 3% too large at H. In four cells of amorphous InGaZnO₄, semicore potentials raised In's by 10%, Ga's by 9% and Zn's by 4%. No value here is corrected for that. In five defects' cells with the usual potentials, a cutoff of 600 eV or four k-points moved an element's in r²SCAN by under 1% on average. No larger cell was tried, and no second code has repeated a film.", "lab_check": "Against seven measured couplings of Zn, Ga and O in crystalline oxides and hydroxides, r²SCAN's median miss was 20%, which misses our bar of 15%, LAK's 20% and HSE06's 18%. r²SCAN's were 20 to 26% too small at three Ga, 43% at the one Zn, and up to 17% too large at three O. With semicore potentials, which we tried afterwards, its median miss was 18%. We found none at In or H, or in a film.", "series": "Quadrupole couplings: pairs of H in oxygen vacancies in amorphous In–Ga–Zn oxide (In:Ga:Zn = 1:1:4)", "cell": {"name": "cell 5, site 107", "atoms_with_no_defect": "In12 Ga12 Zn48 O84", "side_Å": 12.55, "film's_density_g/cm³": 5.7}, "charge": "+2", "hydrogen_is": "one H on metal and a hydroxyl", "metals_about_the_vacant_site_in_the_perfect_film": "InGaZn2", "atoms_within_4_Å_of_the_defect_or_described_below,_by_their_numbers_in_this_cell,_xyz_in_Å": "the vacant site: -0.03 -0.25 -0.27; H 155: 0.00 0.00 0.00; H 156: 2.07 0.35 -1.66; O 146: 2.69 0.86 -1.13; Ga 15: -0.38 1.57 -0.25; Zn 28: 0.30 -0.56 1.68; Zn 68: 3.41 -0.61 0.12; Zn 65: 4.29 1.54 -2.28; In 3: -1.06 -1.91 -2.01; O 116: 0.77 -2.56 -1.36; O 85: 0.03 2.13 -2.00; In 1: 1.89 3.07 -1.89; O 103: -2.20 1.75 -0.36; O 107: 0.43 2.68 0.98; O 140: 2.21 -0.95 1.61; O 122: -0.55 -2.42 1.69; O 95: -2.76 -0.91 -1.41; O 154: 3.08 2.57 -3.49; O 111: -0.59 0.55 2.97; O 149: 3.87 -2.11 -1.11; O 87: -2.85 -0.41 1.48; Ga 13: -3.26 0.27 -0.14; O 99: -0.58 -0.73 -3.59; In 9: 0.38 -3.70 0.33; Zn 51: 2.38 -3.21 -2.16; O 96: 5.66 0.28 -2.33; Zn 37: -0.51 1.39 -4.08; Zn 66: 1.92 1.90 -5.02; Zn 49: -0.38 2.57 2.76; Zn 62: -2.60 -2.26 1.69; O 100: 5.05 2.56 -0.63; Ga 21: 5.43 -1.58 -2.09", "about_this_form": ["This form is a minimum in r²SCAN, but not in HSE06. Relaxing it in HSE06 in our DFT code led to another structure, with a move of 0.6 Å and a formation energy about 0.1 eV lower. All values here, HSE06's included, are at r²SCAN's structure."], "nuclei": [{"nucleus": "²H of atom 155", "is": "an H on metal", "neighbours_(and_how_many_O_each_metal_has)": "Ga at 1.63 Å (3 O), Zn at 1.80 Å (3 O); nearest O at 2.83 and 2.89 Å", "C_Q_MHz": {"r²SCAN": 0.062, "LAK": 0.065, "HSE06": 0.064}, "η": {"r²SCAN": 0.45, "LAK": 0.44, "HSE06": 0.46}}, {"nucleus": "²H of atom 156", "is": "a hydroxyl's H", "neighbours_(and_how_many_O_each_metal_has)": "nearest O at 0.968 and 2.73 Å; its O has Zn at 2.05 Å (4 O), Zn at 2.08 Å (4 O), In at 2.48 Å (5 O)", "C_Q_MHz": {"r²SCAN": 0.301, "LAK": 0.301, "HSE06": 0.302}, "η": {"r²SCAN": 0.04, "LAK": 0.05, "HSE06": 0.04}}, {"nucleus": "¹⁷O of atom 146", "is": "a hydroxyl's O", "neighbours_(and_how_many_O_each_metal_has)": "Zn at 2.05 Å (4 O), Zn at 2.08 Å (4 O), In at 2.48 Å (5 O); H at 0.968 Å", "from_the_defect_Å": 0.97, "in_the_perfect_film": "Zn at 1.84 Å (3 O), Zn at 1.96 Å (5 O), In at 2.13 Å (5 O)", "moved_from_there_Å": 0.17, "in_the_perfect_film_in_r²SCAN": {"C_Q_MHz": 5.37, "η": 0.6}, "C_Q_MHz": {"r²SCAN": -6.56, "LAK": -6.84, "HSE06": -6.57}, "η": {"r²SCAN": 0.64, "LAK": 0.57, "HSE06": 0.66}}, {"nucleus": "⁷¹Ga of atom 15", "is": "the nearest metal to an H on metal", "neighbours": "O at 1.83, 1.85 and 1.88 Å; H at 1.63 Å; nearest metal Zn at 2.96 Å", "from_the_defect_Å": 1.63, "in_the_perfect_film": "O at 1.84, 1.84, 1.86 and 1.87 Å; nearest metal Zn at 2.97 Å", "moved_from_there_Å": 0.16, "in_the_perfect_film_in_r²SCAN": {"C_Q_MHz": 4.5, "η": 0.94}, "C_Q_MHz": {"r²SCAN": 7.7, "LAK": 7.7, "HSE06": 8.0}, "η": {"r²SCAN": 0.9, "LAK": 0.9, "HSE06": 0.98}}], "other_atoms_within_4_Å": {"columns": "the atom (and its neighbours), its distance from the defect in Å, C_Q in MHz in the perfect film in r²SCAN, the same here in r²SCAN, LAK and HSE06, and η here in r²SCAN", "rows": ["Zn 28 (3 O and 1 H, was 4 O) 1.80 -16.7 -21.3 -21.5 -22.1 0.79", "Zn 68 (4 O, was 5 O) 2.42 -16.8 -17.1 -17.4 -17.8 0.77", "Zn 65 (4 O, was 3 O) 2.59 56.5 -27.0 -27.2 -28.5 0.56", "In 3 (4 O, was 5 O) 2.61 -138 301 297 316 0.46", "O 116 (In2Zn, was In2Zn2) 2.67 2.89 5.29 4.83 5.55 0.74", "O 85 (InGaZn2) 2.73 -2.41 2.00 1.84 2.15 0.58", "In 1 (5 O) 2.74 -79 275 274 290 0.08", "O 103 (Ga2Zn) 2.83 -3.75 -4.00 -3.80 4.17 0.99", "O 107 (GaZn2) 2.89 5.71 5.73 5.37 5.93 0.81", "O 140 (Zn4) 2.89 2.57 3.46 3.27 3.59 0.51", "O 122 (In2Zn2) 2.97 -2.73 1.94 1.85 2.04 0.88", "O 95 (InGaZn) 3.03 3.50 -4.53 -4.25 -4.76 0.98", "O 154 (InZn3) 3.05 3.81 3.02 2.78 3.22 0.58", "O 111 (In2Zn2) 3.08 2.22 -2.39 -2.33 2.48 0.98", "O 149 (GaZn3) 3.09 -2.91 3.13 2.89 3.29 0.59", "O 87 (InGaZn) 3.24 4.93 4.94 4.64 5.13 0.52", "Ga 13 (4 O) 3.28 -12.1 -10.1 -10.0 -10.4 0.54", "O 99 (In2Zn2) 3.40 2.71 2.89 2.60 3.11 0.23", "In 9 (4 O) 3.53 -183 -174 -173 -187 0.41", "Zn 51 (4 O) 3.60 -29.3 -28.5 -28.7 -30.0 0.36", "O 96 (GaZn2) 3.65 5.15 4.64 4.36 4.77 0.48", "Zn 37 (5 O) 3.68 -11.9 14.5 14.9 15.0 0.88", "Zn 66 (4 O) 3.70 46.3 35.9 36.7 36.5 0.48", "Zn 49 (4 O) 3.79 14.2 14.8 15.2 15.3 0.84", "Zn 62 (4 O) 3.81 -25.5 -24.7 -25.0 -25.9 0.61", "O 100 (GaZn3) 3.86 2.15 1.43 1.36 1.49 0.99", "Ga 21 (4 O) 3.90 -10.5 -14.9 -14.8 -15.4 0.19"]}, "run_times": ["r²SCAN ground state, with core levels and field gradients, in VASP, 2 runs (156 to 157 atoms): 602 to 663 s each on 16 vCPUs (AMD EPYC).", "LAK ground state, with core levels and field gradients, in VASP (157 atoms): 669 s on 16 vCPUs (Intel Xeon).", "HSE06 ground state, with core levels and field gradients, in VASP (157 atoms): 3,259 s on 16 vCPUs (AMD EPYC)."]}